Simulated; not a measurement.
{"formula": "Ga2ZrBr6", "space_group": "P2_1/c", "property": "band gap", "method": {"name": "HSE06, without phonons or spin–orbit coupling, but for the values that name the coupling", "program": "dft", "known_error": "In our tests on 31 oxides and halides of Zn, Cd, Ga, In, Ge, Sn or Sb, HSE06's gap was nearly always narrower than the measured one, by 0.55 eV on average."}, "notes": ["Coordinates of k are in the reciprocal axes of the conventional cell."], "caution": "The crystal's structure or ground state is in some doubt; see the notes after the results.", "values": {"band_gap_eV": 2.81, "gap_type": "indirect, but nearly direct", "valence_top_at": "zone-boundary point k = (0.5, 0, 0)", "conduction_bottom_at": "Γ", "least_direct_gap_eV": 2.83, "least_direct_gap_at": "zone-boundary point k = (0.5, 0, 0)", "band_gap_with_spin_orbit_eV": 2.78}, "structure": {"cell": {"a": 7.037, "b": 7.612, "c": 12.06, "beta": 122.66}, "sites": [["Ga", "4e", 0.3115, 0.1081, 0.7814], ["Zr", "2a", 0, 0, 0], ["Br", "4e", 0.1284, 0.0247, 0.2487], ["Br", "4e", 0.23, 0.7067, 0.055], ["Br", "4e", 0.3566, 0.1839, 0.0488]], "relaxed_in": "r²SCAN+rVV10", "starting_structure": "a calculated one from the Alexandria database"}, "ground_state": {"method": "r²SCAN+rVV10", "program": "dft", "energy_above_hull_meV_per_atom": 27, "band_gap_eV": 2.26, "magnetic_order": "none"}, "notes_on_the_results": {"notes": ["The gap with spin–orbit coupling is HSE06's, less the 0.03 eV that the coupling takes from the gap in r²SCAN on this structure.", "The remaining notes are on the crystal's structure and ground state.", "Learned potentials relaxed some other structures of this formula and put them higher, and DFT didn't calculate them, so one may still be lower."]}, "run_times": {"this_property": ["HSE06 single point with band energies (18 atoms, 24 k-points, bands at 5 k-points): 27 s on 32 vCPUs (Intel Xeon).", "r²SCAN single point (18 atoms, 24 k-points): 19 s on 4 vCPUs (Intel Xeon).", "r²SCAN single point (18 atoms, 72 k-points): 12 s on 16 vCPUs (Intel Xeon).", "r²SCAN single point with band energies, 2 runs (18 atoms, 24 k-points): 5 s (bands at 21 k-points) and 16 s (bands at 54 k-points) on 16 vCPUs.", "r²SCAN+SOC single point with band energies (18 atoms, 24 k-points, with a search for the band edges over many further k-points): 40 s on 16 vCPUs (Intel Xeon).", "Together these used 35 vCPU-minutes.", "Of these, the runs added for a study of the band edges with spin–orbit coupling (methods run: r²SCAN, r²SCAN+SOC) used 21 vCPU-minutes.", "A calculation may also rest on runs that weren't added for it."]}}